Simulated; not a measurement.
{"formula": "Ba6AmCl2F12", "space_group": "P-6", "property": "effective masses", "method": {"name": "r²SCAN without spin–orbit coupling or phonons, as the bare bands' conductivity masses, averaged over each edge's carriers at 300 K", "program": "The DFT code and BoltzTraP2 26.3.1"}, "notes": ["A carrier's mass is the harmonic mean over directions.", "The distance to the next band is the least at one k-point, among the states within 0.1 eV of the edge.", "A density-of-states mass is that of one band with both spins which would hold as many carriers.", "The moments are held in their order, which a real crystal may have lost at 300 K. Another order, even of nearly the same energy, can halve or double a heavy mass.", "Values are capped at 50 mₑ. A heavier mass is only rough, and the interpolation's noise can make it far too light.", "In reality an actinide's 5f bands are much changed by spin–orbit coupling and by correlation, which are left out, so the figures for any edge that is made of them are only a rough guide.", "The remaining notes are on the crystal's structure and ground state.", "Nearly all the compounds of Am from which the hull is built are copies of like elements' compounds, so a missing competing phase is likelier than usual.", "In our tests against measurement, r²SCAN bound trivalent americium too weakly, by about 0.8 eV for each Am atom, and tetravalent by 0.4. So it can make americium divalent where it really isn't.", "r²SCAN puts the filled 5f levels of americium too high and the empty ones too low, so the real gap may be much wider than r²SCAN's, as it was by 1.5 to 2 eV in our tests of three dioxides.", "With spin–orbit coupling a gap in r²SCAN is usually too narrow, so it needn't be nearer the real one than the gap without.", "r²SCAN can choose the wrong magnetic order, or give one to a crystal that really has none."], "caution": "Some of these results are doubtful; see the notes after them.", "structure": {"cell": {"a": 10.538, "c": 4.159}, "sites": [["Ba", "3j", 0.4042, 0.1094, 0], ["Ba", "3k", 0.1111, 0.7127, 0.5], ["Am", "1a", 0, 0, 0], ["Cl", "1c", "1/3", "2/3", 0], ["Cl", "1f", "2/3", "1/3", 0.5], ["F", "3j", 0.1199, 0.2648, 0], ["F", "3j", 0.4327, 0.3714, 0], ["F", "3k", 0.0504, 0.4343, 0.5], ["F", "3k", 0.2067, 0.111, 0.5]], "relaxed_in": "r²SCAN", "starting_structure": "a guess, made by putting other elements into another crystal's structure, with its cell estimated from like compounds, by learned potentials and a fit to DFT's volumes"}, "values": {"electron_mass_mₑ": 0.62, "electron_masses_by_direction_mₑ": {"in the ab plane": 0.73, "along c": 0.47}, "electron_density_of_states_mass_mₑ": 0.39, "effective_density_of_conduction_states_at_300_K_per_cm3": 6.1e+18, "conduction_bottom_at": "Γ", "distance_to_the_next_conduction_band_of_its_spin_eV": 0.51, "distance_to_the_conduction_bottom_of_the_other_spin_eV": 0.12, "hole_mass_mₑ": "over 50", "hole_masses_by_direction_mₑ": {"in the ab plane": "over 50", "along c": 39}, "hole_density_of_states_mass_mₑ": 21, "effective_density_of_valence_states_at_300_K_per_cm3": 2.5e+21, "valence_top_at": "H", "distance_to_the_next_valence_band_of_its_spin_eV": 0.0, "distance_to_the_valence_top_of_the_other_spin_eV": "over 3"}, "ground_state": {"method": "r²SCAN", "program": "dft", "energy_above_hull_meV_per_atom": 6, "magnetic_order": "ferromagnetic", "kind_of_order_is_decided_in_this_method": false}, "notes_on_the_results": {"notes": ["Spin–orbit coupling, which is left out, takes much of r²SCAN's gap, so the real masses may be far from these, and even several times lighter.", "Holes, whose edge lies at H: 3400 mₑ in the ab plane and 39.3 along c, with a harmonic mean of 120. Their density-of-states mass, that of one band with both spins which would hold as many carriers as all their valleys do, is 21.2 mₑ. At the edge's own wavevector, the next band of its spin lies 0.04 eV lower. Among the states within 0.1 eV of the edge, that vertical distance falls to zero. The other spin's edge lies about 5.32 eV lower.", "The gap of these bands, 1.32 eV, is well under HSE06's, 2.58, so their edges may be other states than the real ones, or have other shapes.", "The remaining notes are on the crystal's structure and ground state.", "The magnetic order is undecided, since the lowest states are too close to rank with confidence.", "The gap depends on the order: in r²SCAN and on the same k-points, another state, with opposed spins and no net moment, has a gap that is 0.11 eV wider."], "on_the_method": {"known_error": "We have no test on magnets or on bands as narrow as its holes', whose masses depend strongly on the functional, and whose real carriers often hop as small polarons."}}, "run_times": {"this_property": ["r²SCAN single point with band energies, 5 runs (21 atoms, 160 k-points, spin-polarised): from 40 s (bands at 24 k-points) to 6.8 min (bands at 320 k-points) on 16 vCPUs, summing to 15 min.", "BoltzTraP2, band interpolation and Boltzmann transport (21 atoms, 9 bands, 120 irreducible k-points): 7 s on 4 vCPUs (Intel Xeon).", "Together these used 4.1 vCPU-hours."]}}